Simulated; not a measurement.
{"formula": "RhIrZn4Ge2", "space_group": "P-6m2", "property": "Mössbauer parameters", "of": {"nucleus": "193Ir"}, "method": {"name": "r²SCAN", "program": "dft", "known_error": "These runs use's own PAW data, which differ from the ground state's."}, "notes": ["Spin–orbit coupling is left out, which can move the gradients at and beside Ir. In our tests it moved some heavy elements' by next to nothing, and Bi's in Bi₂Se₃ by over half."], "values": {"sites": {"Ir": {"isomer_shift_mm_per_s": 0.16, "quadrupole_splitting_mm_per_s": -0.8, "Vzz_1e21_V_per_m2": -5.2, "asymmetry": 0, "Vzz_axis": "along c (towards a neighbouring Zn)"}}}, "structure": {"cell": {"a": 4.144, "c": 8.225}, "sites": [["Rh", "1a", 0, 0, 0], ["Ir", "1d", "1/3", "2/3", 0.5], ["Zn", "2g", 0, 0, 0.319], ["Zn", "2h", "1/3", "2/3", 0.1777], ["Ge", "1e", "2/3", "1/3", 0], ["Ge", "1f", "2/3", "1/3", 0.5]], "relaxed_in": "r²SCAN", "starting_structure": "a calculated one from the Open Quantum Materials Database"}, "ground_state": {"method": "r²SCAN", "program": "dft", "energy_above_hull_meV_per_atom": 15, "magnetic_order": "none"}, "notes_on_the_results": {"notes": ["The parameters are for atoms at rest. Velocities are for the γ ray of 73 keV. The splitting has the sign of eQVzz, for the ground level's tabulated quadrupole moment Q of +751 mb (Stone, IAEA, INDC(NDS)-0833, 2021).", "At Ir, a coarser mesh of k-points changes the quadrupole splitting by 0.04 mm/s.", "By Löwdin's projections in the DFT code, Ir's d orbitals hold 8.36 electrons, and dxy + dx²−y² − (dxz + dyz)/2 − dz² is −0.09, with z along the axis of Vzz. These counts move charge from anions to cations, so they compare only between sites with like neighbours, and to about 0.03 electron. A positive imbalance makes Vzz more positive, but uneven p orbitals, which aren't counted, often outweigh it.", "The isomer shift is against Ir metal, from the density at the nucleus by a straight line that is fitted to the measured shifts of 7 sites. So few sites make the known error itself unsure, and five of them are complex ions, which we calculated in salts of our own choice."]}, "run_times": {"this_property": ["r²SCAN single point with electric field gradients (8 atoms, 4,000 k-points): 2.2 min on 4 vCPUs (Intel Xeon).", "r²SCAN single point with electric field gradients on a coarser k-mesh as a check (8 atoms, 1,800 k-points): 32 s on 4 vCPUs (Intel Xeon).", "r²SCAN single point (8 atoms, 864 k-points): 32 s on 4 vCPUs (AMD EPYC).", "Together these used 13 vCPU-minutes."]}}